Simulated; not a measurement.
{"formula": "Cu(C3H6O2N2)(SO4)·3H2O", "space_group": "P-1", "property": "a calculation that gave no result", "of": {"calculation": "an absorption spectrum", "settings": {"gap": "HSE06", "wavelength": 589, "thickness": 500}}, "method": {"name": "an absorption spectrum, for the crystal as relaxed in r²SCAN+rVV10", "program": "dft"}, "notes": ["The remaining notes are on the crystal's structure and ground state.", "r²SCAN binds monovalent Cu in oxides too weakly against divalent Cu and the metal, by about 0.1 eV for each Cu atom in our test against measurement. So it makes Cu₂O unstable against CuO and Cu, though the real one is stable.", "Without a U, the gap in r²SCAN+rVV10 of a compound with moments on an open d shell can be several times too narrow.", "r²SCAN+rVV10 can choose the wrong magnetic order, or give one to a crystal that really has none."], "caution": "The crystal's structure or ground state is in some doubt; see the notes after the results.", "structure": {"cell": {"a": 6.73, "b": 7.064, "c": 12.169, "alpha": 79.24, "beta": 77.63, "gamma": 63.52}, "sites": [["N", "2i", 0.1721, 0.3818, 0.1292], ["N", "2i", 0.4352, 0.267, 0.8543], ["H", "2i", 0.1067, 0.328, 0.0806], ["H", "2i", 0.1254, 0.7076, 0.6458], ["H", "2i", 0.1402, 0.594, 0.5426], ["H", "2i", 0.1009, 0.7439, 0.2441], ["H", "2i", 0.2627, 0.2457, 0.5583], ["H", "2i", 0.2557, 0.2843, 0.193], ["H", "2i", 0.3504, 0.301, 0.4339], ["H", "2i", 0.3377, 0.9868, 0.3638], ["H", "2i", 0.3566, 0.5129, 0.2361], ["H", "2i", 0.3572, 0.4087, 0.8089], ["H", "2i", 0.3614, 0.1645, 0.8786], ["H", "2i", 0.4157, 0.7757, 0.442], ["Cu", "1a", 0, 0, 0], ["Cu", "1b", 0, 0, 0.5], ["C", "2i", 0.1588, 0.5761, 0.1062], ["C", "2i", 0.2466, 0.6483, 0.186], ["C", "2i", 0.3578, 0.7908, 0.1286], ["O", "2i", 0.0441, 0.7218, 0.5829], ["O", "2i", 0.0716, 0.6963, 0.0226], ["O", "2i", 0.1837, 0.0526, 0.6373], ["O", "2i", 0.2418, 0.9867, 0.8337], ["O", "2i", 0.2551, 0.9606, 0.07], ["O", "2i", 0.2659, 0.703, 0.738], ["O", "2i", 0.2892, 0.8741, 0.4013], ["O", "2i", 0.3219, 0.3436, 0.5103], ["O", "2i", 0.4444, 0.1683, 0.3108], ["S", "2i", 0.3087, 0.8951, 0.7257]], "relaxed_in": "r²SCAN+rVV10", "starting_structure": "a measured one from the Crystallography Open Database"}, "ground_state": {"method": "r²SCAN+rVV10", "program": "dft", "energy_above_hull_meV_per_atom": 94, "magnetic_order": "ferromagnetic", "kind_of_order_is_decided_in_this_method": false}, "notes_on_the_results": {"notes": ["The electrons settled in another state when the spectrum was calculated.", "The remaining notes are on the crystal's structure and ground state.", "The magnetic order is undecided, since the lowest states are too close to rank with confidence."]}, "run_times": {"this_calculation": ["r²SCAN+rVV10 single point with independent-particle optics (56 atoms, 96 k-points, 242 bands, k·p interpolation between the k-points, spin-polarised): 2.8 min on 16 vCPUs (AMD EPYC).", "r²SCAN+rVV10 single point with independent-particle optics (56 atoms, 96 k-points, 1 k-point for the optics, 66 empty bands, spin-polarised): 5.7 min on 16 vCPUs (AMD EPYC).", "Together these used 2.3 vCPU-hours."]}}